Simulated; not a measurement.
{"formula": "CH5S", "space_group": "Cc", "property": "Bader charges", "method": {"name": "r²SCAN+rVV10, with Bader's analysis of the density", "program": "our DFT code", "known_error": "In our tests on over 100 crystals, our DFT code's and VASP's mean charges of an element differed by 0.01 e in the median, and by about 0.3 e at most, in perchlorates, where our DFT code's match a calculation with all the electrons."}, "notes": ["A Bader charge is not an oxidation state: in a salt it's usually smaller, and in an alloy it also counts how the atoms share the space.", "Our own script averages the atoms' charges, and gives any maximum of the density on a bond between two like atoms of a non-metal or metalloid to those atoms.", "Electrons between the atoms, as in an electride, count as an atom's unless the density has a maximum there."], "caution": "The crystal's structure or ground state is in some doubt; see the notes after the results.", "values": {"mean_charges_e": {"C": -0.08, "H": 0.01, "S": 0.01}, "mean_basin_volumes_Å3": {"C": 12.4, "H": 7.5, "S": 26.7}}, "structure": {"cell": {"a": 7.581, "b": 10.286, "c": 4.641, "beta": 120.52}, "sites": [["C", "4a", 0, 0.1447, 0], ["H", "4a", 0.0262, 0.2005, 0.2178], ["H", "4a", 0.117, 0.1689, 0.9386], ["H", "4a", 0.1552, 0.4081, 0.5853], ["H", "4a", 0.3495, 0.3317, 0.2885], ["H", "4a", 0.5083, 0.4588, 0.5549], ["S", "4a", 0.4811, 0.0219, 0.9419]], "relaxed_in": "r²SCAN+rVV10", "starting_structure": "a calculated one from the Alexandria database"}, "ground_state": {"method": "r²SCAN+rVV10", "program": "our DFT code", "energy_above_hull_meV_per_atom": 53, "magnetic_order": "none"}, "notes_on_the_results": {"notes": ["The remaining notes are on the crystal's structure and ground state.", "The ground state's bands, in r²SCAN+rVV10, touch or overlap only slightly, and that functional can close a real gap."]}, "run_times": {"this_property": ["Our DFT code, r²SCAN+rVV10 single point with Bader charges (14 atoms, 576 k-points): 12 s on 16 vCPUs (Intel Xeon)."]}}